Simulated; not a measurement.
{"formula": "NiO2", "space_group": "P-3m1", "property": "effective masses", "method": {"name": "r²SCAN+U+rVV10 without spin–orbit coupling or phonons, as the bare bands' conductivity masses, averaged over each edge's carriers at 300 K", "program": "The DFT code and BoltzTraP2 26.3.1", "known_error": "We have no test on the edges of a gap that may lie between d levels, whose masses depend strongly on the functional and the U."}, "notes": ["A carrier's mass is the harmonic mean over directions.", "The distance to the next band is the least at one k-point, among the states within 0.1 eV of the edge.", "Coordinates of k are in the reciprocal axes of the conventional cell.", "The remaining notes are on the crystal's structure and ground state.", "In a compound of low-spin Fe, Co or Ni without moments, the gap in r²SCAN+U+rVV10 can be too wide as well as too narrow."], "caution": "Some of these results are doubtful; see the notes after them.", "values": {"electron_mass_mₑ": 0.89, "electron_masses_by_direction_mₑ": {"in the ab plane": 0.78, "along c": 1.2}, "electron_density_of_states_mass_mₑ": 2.9, "effective_density_of_conduction_states_at_300_K_per_cm3": 1.3e+20, "conduction_bottom_at": "near k = (0, 0.29, 0.32)", "distance_to_the_next_conduction_band_eV": 1.0, "hole_mass_mₑ": 2.7, "hole_masses_by_direction_mₑ": {"in the ab plane": 2.7, "along c": 2.7}, "hole_density_of_states_mass_mₑ": 12, "effective_density_of_valence_states_at_300_K_per_cm3": 1e+21, "valence_top_at": "near k = (0.04, 0.16, 0.1)", "distance_to_the_next_valence_band_eV": 0.59}, "structure": {"cell": {"a": 2.77, "c": 4.349}, "sites": [["Ni", "1a", 0, 0, 0], ["O", "2d", "1/3", "2/3", 0.2171]], "relaxed_in": "r²SCAN+U+rVV10 (U = 2.4 eV on Ni)", "starting_structure": "a calculated one from the Materials Project"}, "ground_state": {"method": "r²SCAN+U+rVV10", "program": "dft", "energy_above_hull_meV_per_atom": 151, "magnetic_order": "none"}, "notes_on_the_results": {"notes": ["HSE06 puts the valence top near k = (0.1, 0.1, 0), so the holes' masses may differ from these.", "The gap of these bands, 1.48 eV, is well under HSE06's with spin–orbit coupling, 2.48, but HSE06 can overstate the gaps of such compounds, so either may be the nearer."]}, "run_times": {"this_property": ["r²SCAN+U+rVV10 single point with band energies, 6 runs (3 atoms, 1,521 k-points): from 3 s (bands at 2 k-points) to 10 s (bands at 251 k-points) on 4 vCPUs, summing to 31 s.", "BoltzTraP2, band interpolation and Boltzmann transport (3 atoms, 3 bands, 719 irreducible k-points): 35 s on 4 vCPUs (Intel Xeon).", "Together these used 4.4 vCPU-minutes."]}}